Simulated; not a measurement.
{"material": "amorphous Al₇₈Hf₁₂Sr₁₀ oxide", "nominal_atomic_percent": {"Al": 31.08, "Hf": 4.78, "O": 60.16, "Sr": 3.98}, "how_its_cells_were_made": "The learned potential PET-MAD-S 1.6 cooled 6 melts of about 103 atoms (starting temperature 3000 to 3500 K) at 66 to 77 K/ps, with its pressure corrected to DFT's, to 45% of their starting temperature, and then to 300 K in a few ps. VASP, in r²SCAN+rVV10 without spin, then relaxed each glass's atoms and volume at 0 K. Springs kept the hot anions from pairing. So fast a quench leaves more disorder than a real glass has, and the composition may really crystallise or unmix.", "cell": "Number 2 of 6. One cell's values scatter about the glass's.", "atoms_in_the_cell": {"Al": 32, "Hf": 5, "O": 62, "Sr": 4}, "structure": {"method": "A learned potential's quench, last relaxed in r²SCAN+rVV10 by our DFT code.", "cubic_cell_side_angstrom": 10.77, "positions_angstrom": {"Al": [[6.61, 10.3, 0.73], [9.78, 5.29, 3.29], [7.84, 9.1, 5.89], [3.34, 3.09, 2.62], [10.46, 8.24, 4.68], [9.8, 3.16, 0.38], [6.62, 10.59, 3.7], [4.7, 6.03, 5.48], [10.18, 10.32, 7.09], [10.44, 6.17, 7.46], [7.37, 1.43, 6.16], [5.88, 9.43, 8.43], [5.8, 2.1, 1.74], [9.68, 6.01, 0.26], [3.18, 3.35, 8.41], [1.72, 8.42, 8.56], [1.47, 4.52, 5.15], [7.0, 6.54, 7.63], [7.46, 3.3, 4.21], [2.36, 7.05, 6.01], [0.78, 3.22, 2.86], [10.31, 1.71, 4.88], [4.54, 8.59, 2.37], [1.73, 10.0, 5.93], [7.54, 6.35, 4.46], [0.31, 2.96, 7.38], [9.39, 8.04, 9.04], [4.71, 9.3, 5.45], [1.95, 2.09, 0.01], [1.07, 4.73, 9.6], [7.09, 4.39, 10.24], [6.15, 3.93, 7.31]], "Hf": [[3.4, 10.08, 0.2], [8.66, 8.13, 2.29], [8.59, 0.84, 8.99], [5.63, 5.47, 2.22], [5.32, 1.51, 9.38]], "O": [[6.68, 3.44, 2.62], [10.12, 1.54, 7.84], [4.16, 4.29, 1.74], [5.86, 5.48, 4.33], [3.36, 2.21, 9.75], [4.19, 6.9, 2.26], [8.21, 9.65, 1.16], [9.03, 7.56, 10.65], [7.25, 7.29, 5.95], [0.16, 1.64, 3.29], [2.81, 7.47, 7.64], [5.34, 9.06, 0.85], [2.05, 2.81, 7.25], [2.74, 4.82, 9.18], [4.46, 10.38, 8.95], [0.25, 7.44, 8.59], [0.29, 0.28, 5.62], [1.72, 0.4, 0.19], [9.35, 6.93, 4.27], [4.06, 7.66, 5.37], [6.61, 3.18, 5.8], [5.48, 5.59, 7.0], [6.17, 0.75, 5.08], [0.6, 3.09, 10.19], [6.29, 7.77, 8.71], [2.98, 9.31, 1.97], [4.99, 0.81, 0.5], [3.04, 5.39, 5.49], [6.36, 2.79, 10.66], [7.92, 9.44, 4.11], [4.77, 2.97, 7.84], [9.66, 8.8, 6.16], [6.23, 5.61, 0.32], [7.1, 4.76, 8.52], [5.26, 9.42, 3.74], [0.62, 5.82, 0.06], [7.11, 7.0, 2.82], [0.72, 5.0, 3.57], [9.49, 9.78, 8.79], [1.42, 8.4, 5.15], [3.38, 10.42, 5.72], [0.74, 6.04, 6.08], [10.51, 8.81, 2.96], [8.33, 10.76, 6.74], [6.86, 10.56, 9.64], [0.11, 3.26, 5.64], [7.05, 1.85, 7.99], [2.32, 3.24, 4.07], [1.16, 9.81, 7.6], [1.95, 2.8, 1.59], [4.49, 1.88, 2.94], [10.03, 3.72, 2.03], [8.41, 4.75, 4.26], [6.05, 9.46, 6.65], [2.53, 8.47, 10.13], [9.16, 1.6, 10.72], [8.84, 4.51, 10.57], [9.67, 6.35, 1.93], [6.8, 0.66, 2.17], [8.79, 6.73, 7.94], [8.55, 1.96, 4.84], [10.76, 4.57, 8.17]], "Sr": [[1.67, 7.16, 1.92], [10.46, 0.06, 1.61], [4.04, 1.94, 5.39], [4.32, 6.65, 9.67]]}}, "density": {"method": "The volume that VASP's r²SCAN+rVV10 gave after the learned potential's quench.", "known_error": "It was 4% from the measured density (root mean square) in 45 oxide glasses and dense films.", "g_per_cm3": 4.12}, "thermal_conductivity": {"method": "Calculated by the harmonic theory of Allen and Feldman, in r²SCAN+rVV10 without spin, by our plane-wave PAW DFT code. That relaxed the cell's atoms again at its volume, to 0.003 eV/Å, and found its force constants by perturbation theory, at 500 eV and Γ. They were interpolated to 4×4×4 wavevectors, with the long-ranged forces of the Born charges. A mode's diffusivity sums its couplings to the others by the heat flux, and we gave that sum's delta function a Gaussian's standard deviation of 1.4 meV, which is four spacings of the lower half of the modes. The modes have Bose–Einstein statistics, and the structure is frozen at every temperature. Anharmonicity, the long free paths of sound waves, any electrons' heat and a film's interfaces are left out.", "known_error": "It usually reads low, and it failed its check on films. For about 55 bulk oxide glasses at room temperature, it gave a median 0.8 of the measured value, and 0.65 to 1.1 for eight in ten. About a quarter of those were measured as diffusivities, which we multiplied by our own heat capacities. For 19 oxide and nitride films the median was 0.8 too, but that range was 0.5 to 1.6, and it predicted the changes between one laboratory's films no better than assuming none. In–Zn and In–Ga–Zn oxides read 0.45 to 0.75, and no oxide of Hf or Zr could be checked. Other temperatures are nearly unchecked, and the cold values can be much lower still, as Si₃N₄'s was at 100 K.", "at_300_k_w_per_m_k": 0.999, "along_x_y_and_z_at_300_k_w_per_m_k": [1.05, 1.0, 0.946], "by_temperature_w_per_m_k": {"100 K": 0.415, "150 K": 0.627, "200 K": 0.789, "250 K": 0.91, "300 K": 0.999, "400 K": 1.12, "500 K": 1.18, "600 K": 1.23}}, "dielectric_response": {"method": "Perturbation theory in r²SCAN+rVV10 by our DFT code, on a shifted 2×2×2 mesh, with the ions' part from the harmonic modes at Γ. One soft mode can dominate that part in a cell.", "known_error": "These weren't themselves checked against measurements. In 356 oxide cells both constants were a median 2% above those of a method in VASP, whose static constant erred by about 25% against measured oxides. That one was 1.6 to 1.8 times too high for five of nine films with much La or Zr, and only 0.4 to 0.6 of the four highest measured constants, those of Nb₂O₅, SrTa₂O₆, LaLuO₃ and a bismuth borate.", "electronic_dielectric_constant": 2.95, "static_dielectric_constant": 9.83, "mean_born_charges_e": {"Al": 2.72, "Hf": 4.35, "O": -1.91, "Sr": 2.5}}, "run_times": ["r²SCAN+rVV10 relaxation, perturbation theory with a field and Allen–Feldman sums in our DFT code (103 atoms): 451 s on 16 vCPUs (AMD EPYC)."]}